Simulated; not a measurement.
{"fragment": "SiCl3", "formula": "SiCl3", "covered_by": "N*, 9 in the cell, or 7.3 a nm²", "face": "tetragonal MoSi₂(112)", "about": "Part of a network of reactions for the thermal atomic layer deposition of MoSi2 on itself. The slab was cut from the crystal at rev-vdW-DF2's lattice (a = 3.215, c = 7.867 Å), and is 8.3 Å thick, with its lowest 57% of atoms held and Si outermost. In rev-vdW-DF2 it had the lowest surface energy of 19 endings of 9 low-index faces that aren't polar, each in its smallest cell, at chemical potentials midway between those of the film's equilibria with its two neighbouring solids. In rev-vdW-DF2's tests of this slab with Cl, CO and an adatom, a finer k-mesh than the energies' moved an energy of adsorption by up to 0.02 eV (1.8%), a wider cell (where the site was the same) by 0.03 eV (2.3%), and more held layers by 0.09 eV (7.4%), where the percentages are of those energies' mean size. Its outer atoms shift off their symmetric places, in patterns that lie within 0.02 eV a cell of one another. The film is taken to be this form of the crystal, though it may grow in another, or be amorphous.", "method": "Plane-wave PAW DFT in our DFT code. rev-vdW-DF2 made the structures and vibrations, from starts that learned potentials proposed, and r²SCAN+rVV10, optB88-vdW and RPBE are single points on those structures. optB88-vdW is close kin to rev-vdW-DF2, so their agreement shows little. RPBE has no dispersion, so it binds large fragments too weakly, to the slab and to each other. A star marks what is adsorbed. Energies are electronic, with no zero-point energy unless they say so. PET-MAD ran with D3 dispersion. The slab is Mo24Si60, with its lowest 48 atoms held, in a cell of 1.24 nm² by 25 Å, with a dipole correction. Its k-mesh is 2×2 shifted for structures and 3×3 for energies, which are extrapolated from a Gaussian smearing of 0.2 eV. Each energy had a search for lower electronic states. rev-vdW-DF2's also tested for a magnet, and the other methods have spin only where it found one. In a bond or a structure the slab's atoms are marked (s) and the layer's (l), and z is from the slab's highest atom under the layer alone. Atoms count as bonded within 1.22 times the sum of their covalent radii plus 0.1 Å, and hollows of different stacking aren't told apart. Wavenumbers are with the slab held still, so by the reduced mass the stretch of a bond to one of its atoms is too low, by up to about half where that atom is much the lighter. The layer is held still too, so the stretch of a heavy atom's bond to one of its light atoms can be several times too low. The layer's copies are spectators, and whatever the equation names is added to them. Every structure has that same count, which stay whole on the slab but are arranged anew, and its energy is taken against the layer alone, as its own search arranged it, which needn't be the lowest way. What is added can squeeze the spectators into the rest of a small cell, which can cost more than on a wide face at this coverage. Only a metal atom that is added, bare or in a complex, may bond to spectators, and not if one of its ligands is their like. Any other bond to one counts as another species, and so as another step. Whether such a layer would form, or last at a process's temperature, isn't tested here.", "the_layer_alone_in_rev-vdW-DF2": {"copies_by_their_bonds": {"N to 1 Mo and 2 Si": 7, "N to 3 Si": 2}, "it_rebuilds_the_face": "It moves atoms of the slab by up to about 1.4 Å."}, "known_errors": ["Against 9 binding energies of H, O and small molecules on Ru, Rh and Ir, derived from measurements, the mean absolute error was 0.33 eV (29% of the mean size) in rev-vdW-DF2, 0.49 (43%) in r²SCAN+rVV10, 0.33 (29%) in optB88-vdW and 0.29 (25%) in RPBE. In rev-vdW-DF2, all of them were too strong. RPBE's error is mostly that of NH₃ and two alkanes, which it binds too weakly or not at all. In rev-vdW-DF2, 7 differences between them of over 0.2 eV (0.61 on average) were 25% off, and 100% had the right sign. So rev-vdW-DF2 missed our pass mark (0.2 eV and 25%, with differences under 50% off and 85% right in sign). Trends between faces are barely tested. No measured case had a halogen, a precursor or a large ligand, or was on Mo or a compound.", "That check is of clean faces. Among spectators only two values were checked, water's binding among O on Ru and CO's barrier to burning among O on Rh (with 0.44 of a layer, against the measured 0.5), and the mean absolute error was 0.18 eV (20% of the mean size) in rev-vdW-DF2, 0.33 (37%) in r²SCAN+rVV10, 0.18 (21%) in optB88-vdW and 0.27 (30%) in RPBE. These are too few for a pass.", "A lower arrangement may exist. A fragment that is no step's reactant has seldom had such a start.", "Of 161 random states and tops on covered faces, a search twice as long from another seed found one lower by over 0.1 eV for 29 (18%), by 1.12 eV at most, and only a higher one for 25. It found one for 1 of the 2 that had none.", "In 14 random cases with no spin in the narrower cells, VASP's r²SCAN+rVV10 gave the saddles' heights over their two ends within 0.008 eV of this program's on average (1.0% of their mean size), and 0.04 eV at worst."], "search": "The learned potential PET-MAD relaxed 68 starts, and then 32 changes to the lowest. Some were set aside, as it broke up (8 starts); it bonded to a spectator (5 starts); one of the slab's atoms left its site (1 start). Another learned potential relaxed the lowest again. DFT relaxed 5 of the proposed structures.", "reaction": "3 HCl(g) + SiH4(g) → SiCl3* + 3.5 H2(g)", "its_energy_eV": {"covered": {"rev-vdW-DF2": -3.1, "r²SCAN+rVV10": -3.14, "optB88-vdW": -3.29, "RPBE": -1.98, "range": "1.31 eV, 46% of their mean size (0.19 eV without RPBE)", "signs": "agree"}, "clean": {"rev-vdW-DF2": -3.52, "r²SCAN+rVV10": -3.68, "optB88-vdW": -3.67, "RPBE": -2.63}}, "rise_from_the_clean_face_eV": {"r²SCAN+rVV10": 0.54, "optB88-vdW": 0.38, "RPBE": 0.66, "signs": "agree"}, "in_rev-vdW-DF2": {"bonded": "Si to 1 Si", "bonded_on_the_clean_face": "Si to 1 Si", "bonds_to_the_slab_Å": {"Si2–Si(s)": [2.37]}, "own_bonds_Å": {"Cl1–Si2": 2.06, "Si2–Cl3": 2.09, "Si2–Cl4": 2.06}, "bader_charge_e": -0.24, "bader_charges_e": {"Cl1": -0.72, "Si2": 1.9, "Cl3": -0.71, "Cl4": -0.71}, "work_function_eV": {"the_layer_alone": 5.1, "with_it": 5.35}, "wavenumbers_cm-1": "28 40 44 83 103 111 164 177 276 472 523 546", "to_the_nearest_spectators_Å": ["Si2–N(l) 3.10", "Cl3–N(l) 3.48", "Si2–N(l) 3.51"], "structure_Å": "Cl1 0.00 0.00 2.83; Si2 0.95 1.67 2.09; Cl3 3.02 1.39 2.29; Cl4 0.47 3.28 3.29; Si(s) 0.38 2.27 -0.12; N(l) -1.34 2.14 0.06; N(l) 5.12 3.31 0.30; N(l) 1.90 -1.00 0.01"}, "doubts": ["Some of these results are doubtful; see the notes after them."], "notes_on_the_results": {"doubts": ["SiCl3*, with the layer, moves an atom of the slab by about 1.12 Å, so it doesn't simply lie on the face as that was cut.", "In rev-vdW-DF2 1 of 5 starts of SiCl3* on the clean face didn't stay as they were. The lowest of those became SiCl2* + Cl*, 0.23 eV below the given state, which may be short-lived."]}, "run_times": ["a search for a fragment's layers with the learned potential PET-MAD (102 atoms): 1,936 s on 16 vCPUs (AMD EPYC).", "anneals by molecular dynamics, and relaxations with a learned potential, and not DFT (93 atoms): 38 s on one shared H100.", "relaxations with a learned potential, and not DFT, 2 runs (93 to 97 atoms): 1 to 2 s each on one shared H100.", "rev-vdW-DF2 relaxation of a slab in our DFT code, 10 runs (93 to 97 atoms): 54 to 259 s each on 16 vCPUs (AMD EPYC, Intel Xeon).", "rev-vdW-DF2 single point on a slab in our DFT code, with a search for lower electronic states, 6 runs (93 to 97 atoms): 15 to 627 s each on 16 vCPUs (AMD EPYC, Intel Xeon).", "a search for a fragment's poses with the learned potential PET-MAD (88 atoms): 511 s on 16 vCPUs (AMD EPYC).", "a search for a fragment's poses among spectators with the learned potential PET-MAD (97 atoms): 527 s on 16 vCPUs (Intel Xeon).", "r²SCAN+rVV10 single point on a slab in our DFT code, with a search for lower electronic states, 3 runs (93 to 97 atoms): 371 to 577 s each on 16 vCPUs (Intel Xeon).", "optB88-vdW single point on a slab in our DFT code, with a search for lower electronic states, 3 runs (93 to 97 atoms): 52 to 58 s each on 16 vCPUs (AMD EPYC).", "RPBE single point on a slab in our DFT code, with a search for lower electronic states, 3 runs (93 to 97 atoms): 28 to 55 s each on 16 vCPUs (AMD EPYC, Intel Xeon).", "rev-vdW-DF2 force constants of an adsorbate by finite differences in our DFT code (97 atoms): 555 s on 16 vCPUs (Intel Xeon)."]}